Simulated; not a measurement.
{"series": "Mn in place of Si at the grain boundaries of MoSi2 (C11b)", "what_changes": "the boundary", "about": "These values are gathered from the members' own records, and the series may have further members that aren't given here. A pair of members is compared in the methods that have both. The methods disagree on it if two put it in opposite orders, each by more than any stated margin, and it's otherwise too close to tell if one is within that margin. Signs are counted likewise. A percentage is null where the mean size is within the margin. Agreement between methods doesn't show that they're right.", "quantities": [{"quantity": "segregation energy, in eV: the guest's lowest form at the boundary less its lowest in the bulk, so negative where it's bound", "methods_and_checks": [{"for": ["(103)[010] symmetric tilt boundary", "(211) twin boundary", "(114)[1-10] symmetric tilt boundary"], "about": "r²SCAN relaxations, from a learned potential's search, with the other methods as single points on those structures, scaled to their own lattices. They're at 0 K, with one guest in a small periodic cell. A guest is kept to its named sort of site, in the bulk too, though it may prefer another. In our tests on 6 cases in conducting compounds, twice the area moved the lowest segregation energy by 0.03 eV on average (3% of the mean size, and at most 0.05 eV), and the change in the work of separation by 0.02 eV on average (2% of the mean size, and at most 0.03 eV). Harder searches on other potentials found a form over 0.05 eV lower, in the bulk or at the boundary, in 1 of 20 random cases, and on the faces in 1 of 20. The wider cells were of NiAl, RuAl and TiN, the searches were in those, ZrN and TaN, and neither had a silicide or an antisite. The perfect crystal's energy, from which a segregation energy counts, is corrected to a cell of 432 sites, by a method's own change there, or else by that of r²SCAN (or RPBE, for RPBE+D4). In MoSi2 and WSi2 a defect's energy can converge slowly with the cell's size. So a weak binding's sign may differ at a lower coverage. Too few measurements could be compared to pass or fail our segregation energies in conducting compounds. Against the only one, a loosely measured free energy in NiAl, r²SCAN bound the guest too strongly, by 438% of the measured size."}, {"for": ["(112)[1-10] symmetric tilt boundary"], "about": "r²SCAN relaxations, from a learned potential's search, with the other methods as single points on those structures, scaled to their own lattices. They're at 0 K, with one guest in a small periodic cell. A guest is kept to its named sort of site, in the bulk too, though it may prefer another. In our tests on 6 cases in conducting compounds, twice the area moved the lowest segregation energy by 0.03 eV on average (3% of the mean size, and at most 0.05 eV), and the change in the work of separation by 0.02 eV on average (2% of the mean size, and at most 0.03 eV). Harder searches on other potentials found a form over 0.05 eV lower, in the bulk or at the boundary, in 1 of 20 random cases, and on the faces in 1 of 20. The wider cells were of NiAl, RuAl and TiN, the searches were in those, ZrN and TaN, and neither had a silicide or an antisite. In MoSi2 and WSi2 a defect's energy can converge slowly with the cell's size. So a weak binding's sign may differ at a lower coverage. For Si sites at this twin the two cells' errors mostly cancel, so the perfect crystal's usual cell is kept. Too few measurements could be compared to pass or fail our segregation energies in conducting compounds. Against the only one, a loosely measured free energy in NiAl, r²SCAN bound the guest too strongly, by 438% of the measured size."}], "members": [{"member": "(103)[010] symmetric tilt boundary", "r²SCAN": -1.44, "PBEsol": -1.53, "RPBE": -1.39}, {"member": "(211) twin boundary", "r²SCAN": -1.44, "PBEsol": -1.41, "RPBE": -1.34}, {"member": "(112)[1-10] symmetric tilt boundary", "r²SCAN": -0.67, "PBEsol": -0.86, "RPBE": -0.74}, {"member": "(114)[1-10] symmetric tilt boundary", "r²SCAN": -1.58, "PBEsol": -2.28, "RPBE": -1.88}], "agreement": {"margin": 0.05, "PBEsol against r²SCAN": {"on_each_member's_sign": {"agree": 4, "disagree": 0}, "on_each_pair's_order": {"agree": 5, "disagree": 0, "too_close_to_tell": 1}, "mean_difference": -0.237, "mean_absolute_difference_as_percent_of_the_mean_size": 19.7, "mean_absolute_difference_in_changes_between_members_as_percent_of_their_mean_size": 83.9}, "RPBE against r²SCAN": {"on_each_member's_sign": {"agree": 4, "disagree": 0}, "on_each_pair's_order": {"agree": 5, "disagree": 0, "too_close_to_tell": 1}, "mean_difference": -0.055, "mean_absolute_difference_as_percent_of_the_mean_size": 10.1, "mean_absolute_difference_in_changes_between_members_as_percent_of_their_mean_size": 48.4}}}, {"quantity": "change in the ideal work of separation, in eV for each guest, when the boundary is parted into two free faces, with the guest in its lowest form on or just under either face", "methods_and_checks": ["r²SCAN relaxations, from a learned potential's search, with the other methods as single points on those structures, scaled to their own lattices. They're at 0 K, with one guest in a small periodic cell. A guest is kept to its named sort of site, in the bulk too, though it may prefer another. In our tests on 6 cases in conducting compounds, twice the area moved the lowest segregation energy by 0.03 eV on average (3% of the mean size, and at most 0.05 eV), and the change in the work of separation by 0.02 eV on average (2% of the mean size, and at most 0.03 eV). Harder searches on other potentials found a form over 0.05 eV lower, in the bulk or at the boundary, in 1 of 20 random cases, and on the faces in 1 of 20. The wider cells were of NiAl, RuAl and TiN, the searches were in those, ZrN and TaN, and neither had a silicide or an antisite. Too few measurements could be compared to pass or fail our changes to cohesion in conducting compounds. r²SCAN had the right sign for 0 of 2 guests that mechanical tests find to strengthen NiAl's boundaries, or for 2 of 2 with the guest left where the cut finds it. No other compound was checked."], "members": [{"member": "(103)[010] symmetric tilt boundary", "r²SCAN": 0.55}, {"member": "(211) twin boundary", "r²SCAN": 0.54, "PBEsol": 0.44, "RPBE": 0.41}, {"member": "(112)[1-10] symmetric tilt boundary", "r²SCAN": 0.07}, {"member": "(114)[1-10] symmetric tilt boundary", "note": "In r²SCAN, on the faces, the cell without the guest is magnetic, which may be an artefact. So its faces are metastable, and the value of a guest that disturbs them is unsure by up to about 0.4 eV.", "r²SCAN": 0.68, "PBEsol": 1.42, "RPBE": 1.01}]}]}